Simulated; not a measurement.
{"formula": "Fr2(OH)Br", "space_group": "P2_1/m", "property": "electric field gradients and quadrupole couplings", "method": {"name": "r²SCAN+rVV10", "program": "dft", "known_error": "In our tests on 74 crystals, 83 quadrupole couplings of various elements lay typically 10% from the measured ones, and within 25% four times in five, though small ones can be far off."}, "notes": ["The gradients are for atoms at rest. Vzz is the tensor's principal value of largest size. A coupling is the size of eQVzz/h, for the isotope's tabulated quadrupole moment Q (Stone, IAEA, INDC(NDS)-0833, 2021). A site's number counts its element's sites in the structure's order.", "We haven't compared a gradient at Fr1 and Fr2 with measurement, so the known error doesn't cover it.", "Our tests had no ²H. Where water or a CH₃, NH₃ or NH₄ group turns, a measured coupling is an average, and can be far smaller.", "The values leave out spin–orbit coupling.", "The remaining notes are on the crystal's structure and ground state.", "Nearly all the compounds of Fr from which the hull is built are copies of like elements' compounds, so a missing competing phase is likelier than usual.", "The gap in r²SCAN+rVV10 is typically 20 to 30% too narrow, by our tests."], "values": {"sites": {"Fr1": {"Vzz_1e21_V_per_m2": 13.9, "asymmetry": 0.01}, "Fr2": {"Vzz_1e21_V_per_m2": -5.53, "asymmetry": 0.4}, "O": {"Vzz_1e21_V_per_m2": 14.4, "asymmetry": 0.05, "isotope": "17O", "quadrupole_coupling_size_MHz": 8.93, "highest_NQR_line_MHz": 2.68}, "H": {"Vzz_1e21_V_per_m2": 4.58, "asymmetry": 0.0, "isotope": "2H", "quadrupole_coupling_size_MHz": 0.316, "highest_NQR_line_MHz": 0.238}, "Br": {"Vzz_1e21_V_per_m2": -1.07, "asymmetry": 0.47, "Vzz_axis": "along b", "isotope": "79Br", "quadrupole_coupling_size_MHz": 8.01, "highest_NQR_line_MHz": 4.15}}}, "structure": {"cell": {"a": 7.266, "b": 4.705, "c": 9.687, "beta": 108.76}, "sites": [["Fr", "2e", 0.2016, 0.25, 0.3834], ["Fr", "2e", 0.2253, 0.25, 0.9612], ["O", "2e", 0.8067, 0.25, 0.8313], ["H", "2e", 0.6664, 0.25, 0.7925], ["Br", "2e", 0.6658, 0.25, 0.3031]], "relaxed_in": "r²SCAN+rVV10", "starting_structure": "a guess, made by putting other elements into another crystal's structure, with its cell estimated from like compounds, by learned potentials and a fit to DFT's volumes"}, "ground_state": {"method": "r²SCAN+rVV10", "program": "dft", "energy_above_hull_meV_per_atom": 24, "magnetic_order": "none"}, "notes_on_the_results": {"notes": ["By Löwdin's projections, Br's p orbital along the axis of Vzz holds 1.93 electrons, and the two across it 1.92 each on average. These counts move charge from anions to cations, so they compare only between sites with like neighbours, and to about 0.03 electron. In our tests an imbalance of under 0.2 electron followed the gradient poorly."]}, "run_times": {"this_property": ["r²SCAN+rVV10 single point with electric field gradients (10 atoms, 120 k-points): 60 s on 4 vCPUs (Intel Xeon).", "r²SCAN+rVV10 single point (10 atoms, 120 k-points): 64 s on 4 vCPUs (Intel Xeon).", "Together these used 8.3 vCPU-minutes."]}}